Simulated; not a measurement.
{"formula": "AlAs", "space_group": "F-43m", "property": "a dopant's or impurity's charge states, levels and formation energy", "of": {"defect": "interstitial Mn"}, "series": ["Guests between the atoms in AlAs (F-43m)", "Mn between the atoms in different crystals"], "results": {"r²SCAN": {"method": {"name": "r²SCAN supercell at one k-point, searched from several starting structures in PBEsol, corrected for its size, and set against HSE06's band edges, with the energies of the states that are stable or nearly so from a larger supercell of 128 atoms", "program": "VASP 6.6.1 for the supercells and the alignment of the band edges, and our DFT code for the host's permittivities, gap in HSE06 and competing phases, with our own scripts for the search, the relaxations and the size correction", "known_error": "As it's run here, against 10 measured levels of interstitials (all in Si or Ge), this method was 0.08 eV off on average, or 7% of the gap (18% at worst), where guessing mid-gap is 27% off. Any that it didn't find in the gap (2) count as at its edge. That passed our mark. The tests of the method as it's run here weren't blind: the calculation, and our rules for which values count, were refined after results on those cases had been seen, though nothing was fitted to them. Formation energies were checked only for 8 interstitial 3d metals in Si, and were 0.43 eV (16%) from measured ones on average, and mostly too low.", "formation_energies": "They are VASP's, all lowered by 0.01 eV, which is our DFT code's difference from it on single points at a charge of +2, each with its own elements. That is because VASP's PAW files here are lighter."}, "values": {"host_band_gap_in_HSE06_eV": 2.09, "stable_charges": [2, 1, 0], "transition_levels": [{"charges": "+2/+1", "above_valence_band_eV": 1.33, "below_conduction_band_eV": 0.75}, {"charges": "+1/0", "above_valence_band_eV": 1.78, "below_conduction_band_eV": 0.31}], "formation_energy_with_fermi_level_at_valence_band_top_eV": {"+2": -0.29, "+1": 1.04, "0": 2.82, "-1": 5.49}, "formation_energy_with_fermi_level_in_mid_gap_eV": 1.79, "growth_for_these_energies": {"favours_the_defect": "most", "chemical_potentials_from_elements_at_0_K_eV": {"Mn": -0.33}, "in_equilibrium_with": ["solid MnAl from the Materials Project", "solid Mn₃As₂ from our own calculations"]}, "unpaired_electrons": {"+2": 5, "+1": 4, "0": 3}, "capture_of_a_carrier": {"charge_before": 1, "captures": "hole", "zero_phonon_line_eV": 1.33, "relaxation_energy_eV": 0.41, "mean_phonon_energy_meV": 32, "huang_rhys_factor": 13.0, "classical_barrier_to_nonradiative_capture_eV": 0.52, "emission_peak_if_radiative_eV": 0.92, "emission_width_at_300_K_eV": 0.36}}, "bader_charges": {"method": "Bader's partition of r²SCAN's density in our DFT code, on VASP's structures and spins, in units of e. They are usually much smaller than formal charges.", "by_the_cell's_charge": {"+2": {"guest": 0.88, "nearest_neighbours": [{"element": "Al", "count": 6, "mean_charge": 2.09, "in_the_perfect_crystal": 2.11}, {"element": "As", "count": 4, "mean_charge": -2.01, "in_the_perfect_crystal": -2.11}]}, "+1": {"guest": 0.53, "nearest_neighbours": [{"element": "Al", "count": 4, "mean_charge": 2.08, "in_the_perfect_crystal": 2.11}, {"element": "As", "count": 4, "mean_charge": -2.06, "in_the_perfect_crystal": -2.11}]}, "0": {"guest": 0.41, "nearest_neighbours": [{"element": "Al", "count": 6, "mean_charge": 2.08, "in_the_perfect_crystal": 2.11}, {"element": "As", "count": 4, "mean_charge": -2.14, "in_the_perfect_crystal": -2.11}]}}}, "second_code": {"method": "Our DFT code repeated the stable states in r²SCAN as single points on VASP's structures and spins, with its own PAW files and its own energies of the elements. It then searched each for a lower electronic state, with the spin free and the atoms held. The structures, the band edges, any change in a larger supercell and any hydrogen-like estimate are taken from the first calculation, so those aren't checked.", "levels_above_valence_band": {"(+2/+1)": {"VASP_eV": 1.33, "dft_eV": 1.33, "difference_as_percent_of_the_gap": -0.3}, "(+1/0)": {"VASP_eV": 1.78, "dft_eV": 1.79, "difference_as_percent_of_the_gap": 0.5}}, "formation_energy_from_the_elements_in_mid_gap": {"VASP_eV": 1.47, "dft_eV": 1.46, "difference_as_percent": -0.5}, "search_by_charge": {"+2": "It found no state more than 0.05 eV lower.", "+1": "It found no state more than 0.05 eV lower.", "0": "It found no state more than 0.05 eV lower."}}}, "HSE06": {"method": {"name": "HSE06 supercell at one k-point, with the atoms relaxed from where r²SCAN left them after a search in PBEsol, and also from where the other hybrid did, and corrected for its size, with r²SCAN's changes of energy in a larger supercell of 128 atoms", "program": "Our DFT code, after the semilocal runs in VASP 6.6.1, with our own scripts for the search, the relaxations and the size correction", "known_error": "As it's run here, against 9 measured levels of interstitials (all in Si or Ge), this method was 0.13 eV off on average, or 12% of the gap (28% at worst), where guessing mid-gap is 26% off. Any that it didn't find in the gap (2) count as at its edge. That missed our pass mark, since it lacked over a fifth of the levels. It gave no value for 1 more. The tests of the method as it's run here weren't blind: the calculation, and our rules for which values count, were refined after results on those cases had been seen, though nothing was fitted to them."}, "values": {"host_band_gap_eV": 2.09, "stable_charges": [2, 1, 0], "transition_levels": [{"charges": "+2/+1", "above_valence_band_eV": 1.45, "below_conduction_band_eV": 0.64}, {"charges": "+1/0", "above_valence_band_eV": 1.95, "below_conduction_band_eV": 0.14}], "capture_of_a_carrier": {"charge_before": 1, "captures": "hole", "zero_phonon_line_eV": 1.45, "relaxation_energy_eV": 0.42, "mean_phonon_energy_meV": 33, "huang_rhys_factor": 13.0, "classical_barrier_to_nonradiative_capture_eV": 0.62, "emission_peak_if_radiative_eV": 1.03, "emission_width_at_300_K_eV": 0.37}}}, "DD-RSH-CAM": {"method": {"name": "DD-RSH-CAM supercell at one k-point, with the atoms relaxed from where r²SCAN left them after a search in PBEsol, and also from where the other hybrid did, and corrected for its size, with r²SCAN's changes of energy in a larger supercell of 128 atoms", "program": "Our DFT code, after the semilocal runs in VASP 6.6.1, with our own scripts for the search, the relaxations and the size correction", "known_error": "As it's run here, against 9 measured levels of interstitials (all in Si or Ge), this method was 0.23 eV off on average, or 20% of the gap (54% at worst), and mostly too high, where guessing mid-gap is 26% off. Any that it didn't find in the gap (2) count as at its edge. That missed our pass mark, since it lacked over a fifth of the levels. It gave no value for 1 more. The tests of the method as it's run here weren't blind: the calculation, and our rules for which values count, were refined after results on those cases had been seen, though nothing was fitted to them."}, "values": {"stable_charges": null, "transition_levels": null}}}, "agreement": "The functionals r²SCAN and HSE06 agree that this defect can turn positive (a donor level), and that it is stable at a charge of +2, +1 and 0. A level counts here however deep it is, and needn't dope the crystal. The defect has no settled list of charges in DD-RSH-CAM. Of the levels that can be compared, (+1/0) differs most: r²SCAN and HSE06 put it 85% and 93% of the way up their gaps, and differ by 8% of the gap. Levels that aren't settled in DD-RSH-CAM are left out of this comparison, and may differ more. These results aren't independent: the hybrids start from r²SCAN's structures and spins, or from each other's, and try no other charge, and r²SCAN takes HSE06's band edges.", "formation_energy_from_the_elements_in_mid_gap": {"about": "The guest comes from its element at 0 K, and any atom that it replaces returns to its own, so no compound limits their chemical potentials. The Fermi level is in the middle of HSE06's gap, and each method has its own lowest charge there. The elements have r²SCAN's structures and magnetic orders in each method, but for weak moments and moves worth under 0.05 eV, and any change that r²SCAN found in a larger supercell is added in each. Unless it's noted otherwise, the r²SCAN and rev-vdW-DF2 values are VASP's, shifted by our DFT code's difference from it on single points in r²SCAN. The HSE06 value comes from the same code and supercells as its levels, with no dispersion forces. The rev-vdW-DF2 value comes from single points in VASP on r²SCAN's structures and spins, at each charge within 0.5 eV of the lowest in r²SCAN. HSE06's and rev-vdW-DF2's formation energies haven't been checked against measurements. HSE06's value rests on elemental Mn, and a hybrid is poorly suited to a magnetic metal.", "r²SCAN": {"program": "VASP, shifted towards our DFT code", "charge": 2, "energy_eV": 1.46}, "HSE06": {"program": "our DFT code", "charge": 2, "energy_eV": 0.98, "by_charge_with_fermi_level_at_valence_band_top_eV": {"+2": -1.11, "+1": 0.34, "0": 2.29}}, "rev-vdW-DF2": {"program": "VASP, shifted towards our DFT code", "charge": 2, "energy_eV": 2.05}, "agreement": {"on_the_sign": "they agree", "spread_eV": 1.07, "spread_as_percent_of_the_mean_size": 71}}, "explaining_quantities": {"about": "These are for the first supercell, and the charges that came out stable, except those whose energy is only an estimate. Each functional relaxes from the last one's structure, and stops once it's predicted to gain under 8 meV more (16 in r²SCAN, after its first step), so distances may be a few hundredths of an Å off its own minimum, or still the last one's. One k-point can split bonds that should be equal, by as much as 6% for a soft centre in a narrow gap, and so a splitting of that size doesn't show a real distortion. A guest's move off its site may be false too. Orbitals are Kohn–Sham ones at the supercell's one k-point, which misses the band edges, and count from that functional's own valence-band top with no correction for the cell's charge, so they aren't transition levels. The nearest atoms needn't all be bonded.", "host_band_edges_on_r²SCAN's_structure_with_the_mean_potentials_aligned": {"r²SCAN": {"valence_band_top_eV": 0.0, "conduction_band_bottom_eV": 1.81}, "HSE06": {"valence_band_top_eV": -0.24, "conduction_band_bottom_eV": 1.85}}, "host_static_permittivity_in_r²SCAN_principal_values": [10.2, 10.2, 10.2], "r²SCAN": {"moments_and_shares": "within VASP's atomic spheres", "by_charge": {"+2": {"nearest_atoms_Å": {"As": [2.5, 2.5, 2.51, 2.51], "Al": [2.93, 2.94, 2.94, 2.95, 2.96, 2.96]}, "largest_move_of_a_host_atom_Å": 0.12, "the_cell's_moment_μB": 5, "moment_on_the_guest_μB": 4.07, "highest_filled_orbital": {"eV": -0.12, "percent_on_the_guest": 6}, "lowest_empty_orbital": {"eV": 1.56, "percent_on_the_guest": 76}}, "+1": {"nearest_atoms_Å": {"As": [2.44, 2.53, 2.57, 2.59], "Al": [2.58, 2.91, 2.94, 2.96, 2.99]}, "largest_move_of_a_host_atom_Å": 0.18, "the_cell's_moment_μB": 4, "moment_on_the_guest_μB": 3.6, "highest_filled_orbital": {"eV": 1.28, "percent_on_the_guest": 70}, "lowest_empty_orbital": {"eV": 1.88, "percent_on_the_guest": 67}}, "0": {"nearest_atoms_Å": {"As": [2.48, 2.48, 2.55, 2.57], "Al": [2.67, 2.87, 2.87, 2.88, 2.9, 2.98]}, "largest_move_of_a_host_atom_Å": 0.16, "the_cell's_moment_μB": 3, "moment_on_the_guest_μB": 3.25, "highest_filled_orbital": {"eV": 1.57, "percent_on_the_guest": 70}, "lowest_empty_orbital": {"eV": 2.15, "percent_on_the_guest": 46}}}}, "HSE06": {"moments_and_shares": "Hirshfeld's and Voronoi's, in our DFT code", "by_charge": {"+2": {"nearest_atoms_Å": {"As": [2.51, 2.51, 2.52, 2.52], "Al": [2.94, 2.94, 2.94, 2.95, 2.95, 2.96]}, "largest_move_of_a_host_atom_Å": 0.12, "the_cell's_moment_μB": 5, "moment_on_the_guest_μB": 4.22, "highest_filled_orbital": {"eV": -0.19, "percent_on_the_guest": 2}, "lowest_empty_orbital": {"eV": 2.15, "percent_on_the_guest": 28}}, "+1": {"nearest_atoms_Å": {"As": [2.44, 2.53, 2.59, 2.6], "Al": [2.59, 2.91, 2.94, 2.96, 2.99]}, "largest_move_of_a_host_atom_Å": 0.19, "the_cell's_moment_μB": 4, "moment_on_the_guest_μB": 3.72, "highest_filled_orbital": {"eV": 1.25, "percent_on_the_guest": 44}, "lowest_empty_orbital": {"eV": 2.42, "percent_on_the_guest": 15}}, "0": {"nearest_atoms_Å": {"As": [2.49, 2.5, 2.56, 2.58], "Al": [2.66, 2.88, 2.89, 2.89, 2.9, 2.99]}, "largest_move_of_a_host_atom_Å": 0.17, "the_cell's_moment_μB": 3, "moment_on_the_guest_μB": 3.51, "highest_filled_orbital": {"eV": 1.75, "percent_on_the_guest": 26}, "lowest_empty_orbital": {"eV": 2.54, "percent_on_the_guest": 10}}}}, "DD-RSH-CAM": {"moments_and_shares": "Hirshfeld's and Voronoi's, in our DFT code", "by_charge": {"+2": {"is_settled": false, "nearest_atoms_Å": {"As": [2.53, 2.54, 2.54, 2.54], "Al": [2.94, 2.95, 2.95, 2.95, 2.96, 2.96]}, "largest_move_of_a_host_atom_Å": 0.13, "the_cell's_moment_μB": 5, "moment_on_the_guest_μB": 4.45, "highest_filled_orbital": {"eV": -0.21, "percent_on_the_guest": 1}, "lowest_empty_orbital": {"eV": 2.48, "percent_on_the_guest": 11}}, "+1": {"is_settled": false, "nearest_atoms_Å": {"As": [2.52, 2.52, 2.54, 2.56], "Al": [2.81, 2.91, 2.92, 2.96, 2.98, 3.02]}, "largest_move_of_a_host_atom_Å": 0.15, "the_cell's_moment_μB": 4, "moment_on_the_guest_μB": 4.28, "highest_filled_orbital": {"eV": 1.84, "percent_on_the_guest": 16}, "lowest_empty_orbital": {"eV": 2.56, "percent_on_the_guest": 8}}, "0": {"is_settled": false, "nearest_atoms_Å": {"As": [2.54, 2.54, 2.56, 2.57], "Al": [2.74, 2.92, 2.92, 2.93, 2.93, 3.0]}, "largest_move_of_a_host_atom_Å": 0.15, "the_cell's_moment_μB": 3, "moment_on_the_guest_μB": 4.18, "highest_filled_orbital": {"eV": 2.0, "percent_on_the_guest": 13}, "lowest_empty_orbital": {"eV": 2.66, "percent_on_the_guest": 8}}}}}, "structure": {"host": {"relaxed_in": "r²SCAN", "relaxed_by": "our DFT code", "cell": {"a": 5.679}, "sites": [["Al", "4a", 0, 0, 0], ["As", "4c", 0.25, 0.25, 0.25]], "starting_structure": "a measured one from the Crystallography Open Database"}, "defect_in_r²SCAN": {"supercell_vectors_Å": [[-8.518, 0.0, 8.518], [0.0, 8.518, 8.518], [-8.518, 8.518, 0.0]], "the_16_nearest_atoms_from_the_guest_by_charge_Å": {"+2": [["As", -1.44, 1.45, 1.43], ["As", 1.44, 1.45, -1.45], ["As", 1.45, -1.45, 1.44], ["As", -1.45, -1.44, -1.46], ["Al", 0.0, -2.93, -0.01], ["Al", 0.0, 0.0, 2.94], ["Al", 2.94, 0.01, 0.0], ["Al", -2.95, 0.01, -0.01], ["Al", -0.01, 0.01, -2.96], ["Al", 0.0, 2.96, -0.01], ["As", -1.44, -4.26, 1.43], ["As", -1.43, -1.43, 4.26], ["As", 1.43, -4.26, -1.44], ["As", 4.26, -1.43, -1.44], ["As", -4.27, -1.43, 1.42], ["As", 4.27, 1.44, 1.43]], "+1": [["As", -1.54, -1.48, -1.17], ["As", 1.55, 1.61, -1.19], ["As", 1.43, -1.39, 1.63], ["Al", 0.07, 0.07, -2.58], ["As", -1.41, 1.46, 1.6], ["Al", -0.04, -2.9, 0.24], ["Al", 2.93, 0.1, 0.24], ["Al", -2.95, -0.01, 0.24], ["Al", 0.07, 2.98, 0.24], ["Al", 0.0, 0.04, 3.1], ["As", 1.45, -1.37, -3.99], ["As", -1.39, 1.46, -3.98], ["As", 1.42, -4.23, -1.19], ["As", 4.28, -1.36, -1.18], ["As", -4.27, 1.46, -1.2], ["As", -1.4, 4.32, -1.19]], "0": [["As", 1.41, -1.48, 1.41], ["As", -1.41, -1.49, -1.4], ["As", -1.5, 1.39, 1.52], ["As", 1.53, 1.41, -1.52], ["Al", 0.02, 2.67, 0.0], ["Al", 0.05, -0.03, -2.87], ["Al", -2.87, -0.04, 0.04], ["Al", 2.88, -0.03, -0.04], ["Al", -0.04, -0.04, 2.9], ["Al", 0.0, -2.98, 0.0], ["As", -1.39, 4.16, -1.39], ["As", 1.41, 4.16, 1.4], ["As", -1.41, 1.36, -4.26], ["As", -4.26, 1.36, -1.41], ["As", 4.27, 1.36, 1.42], ["As", 1.43, 1.36, 4.27]]}}}, "notes": {"on all the methods": ["Charges from +5 to −3 were calculated, in a supercell of 54 atoms whose images lie 12.0 Å apart. There, at one mean-value k-point, away from Γ, VASP relaxed 172 defect structures with PBEsol, and then, with r²SCAN, the best at each charge that the defect held. A relaxation stops, often at its first step in the second functional, once it is predicted to gain under 4 meV more in the first or 8 meV in the second (16 after its first step), and that gain is counted. One that runs out of steps may have up to 50 meV left. The size correction (after Kumagai and Oba) uses a static permittivity of 10.3. Of the structures in PBEsol, 96 began from random places, at charges of +2, +1, 0 and −1, and twelve of these came to no usable end. An earlier best structure at each such charge was also relaxed further in PBEsol, towards a tolerance of 0.2 meV. Where PBEsol left other forms near the best there, the lowest few were relaxed in r²SCAN too. Last, seven in PBEsol began from the best structure of a nearby charge. That stage, with its finds carried to nearby charges, lowered the first supercell's own state by 0.24 eV at +3, 0.49 eV at +2, 0.13 eV at +1 and 0.14 eV at 0. Since the first supercell's size can decide between close structures, one more of them, at a charge of +1, was relaxed in r²SCAN in a larger one too. No clearly lower state came of that.", "Only its likeliest places and some random ones were calculated, so a lower one may have been missed.", "A guest that takes a host atom's site, and leaves that atom between the others, can count as this defect too, but the search often misses such forms. The values aren't compared with those of the two as separate defects, which may cost less.", "Every value leaves out spin–orbit coupling, which in r²SCAN narrows the host's gap by 0.09 eV (5%).", "The host was relaxed with its symmetry kept. On a coarser k-mesh that both codes took, VASP's gap with the supercell's PAW files differs from our DFT code's in HSE06 by +0.011 eV (+0.5%), and in DD-RSH-CAM by +0.055 eV (+2.5%). The conduction-band bottom is set by our DFT code's gap, so depths below it from VASP's cells would change by as much against VASP's own.", "DD-RSH-CAM's share of exact exchange comes from the electronic permittivity in r²SCAN, and wasn't made self-consistent. Fitted to the screening in the random-phase approximation on r²SCAN's bands, its inverse range is 1.19 Å⁻¹.", "The search can still miss a lower structure. In 91 settled defects of a random sample, twelve further random starting structures at each charge that they held lowered the least energy at some Fermi level by over 0.1 eV in 11, in r²SCAN's first supercell. The median of those falls was 0.4 eV (17% of the gap), and the largest 1.9 eV. Counting unstable charges too, 27 of 424 states fell by over 0.1 eV. This record's search had one more round than was tested there, and how often that still misses a structure wasn't measured.", "At a charge of +3, +2, +1 and 0, the search's last stage replaced its earlier state, for a gain of under 0.5 eV. That earlier state could still be the lower in a larger supercell or a hybrid.", "To scale any error here, 0.1 eV is 4.8% of this crystal's gap in HSE06. The tests and other runs of ours that the methods' notes cite mostly used earlier builds of the programs."], "on r²SCAN": ["Aligned by the mean electrostatic potential, HSE06's valence-band top lies 0.24 eV below r²SCAN's, and its conduction-band bottom 0.05 eV above r²SCAN's, whose gap is 1.81 eV with the supercell's settings. Unless it is said below, a deep level stays put while those edges move, so its depth changes by that edge's shift.", "With r²SCAN, VASP also relaxed the states that are stable or nearly so in a larger supercell, of 128 atoms whose images lie 16.1 Å apart, and corrected them likewise. That changed their energies by −0.04 eV at +2, +0.01 eV at +1 and +0.01 eV at 0. The results include those changes, while the structures and the relaxation that follows a capture are the first cell's. Any other charge takes the change of the nearest one that was repeated. Counting from the valence-band top, the first cell alone gave (+2/+1) at 1.28 eV; (+1/0) at 1.78 eV.", "At a charge of +2, with five unpaired electrons and 93% of the atoms' spin on one Mn, it has 4 As at 2.50 Å and 6 Al at 2.93 to 2.96 Å. At a charge of +1, with four unpaired electrons and 96% of the atoms' spin on one Mn, it has 4 As at 2.44 to 2.59 Å and 4 Al at 2.58 to 2.96 Å. At a charge of 0, with three unpaired electrons and 94% of the atoms' spin on one Mn, it has 4 As at 2.48 to 2.57 Å and 6 Al at 2.67 to 2.98 Å.", "From its element at 0 K, whatever else that would form, it costs 0.33 eV less.", "At a charge of +1 the defect can capture a hole from the valence-band top, which frees 1.33 eV. The atoms then move, by 3.3 amu^½ Å in mass-weighted distance, and give 0.41 eV to phonons, so the emission peaks at 0.92 eV. Of that relaxation, 0.07 eV is the correction for the cell's size, mostly for the ions' polarisation beyond it. The motion and its forces are only those within the cell. By the forces that set off that motion, the phonons' mean energy is 32 meV, and so the Huang–Rhys factor is 13. That makes the band 0.27 eV wide at half its height in the cold, and 0.36 eV at 300 K. The two states' parabolas cross 0.52 eV up, which is the classical barrier to capture without light. Any error in HSE06's gap passes into these energies. Stiff modes rule the phonons' mean energy, so the Huang–Rhys factor is a lower bound. This isn't the light of a transition within Mn's own d or f shells, which wasn't calculated. In our tests of an earlier version of this method in GaN, emission peaks were 0.15 to 0.9 eV too low, or 4 to 26% of its gap.", "Where Mn has a partly filled d or f shell, its levels are less sure, since r²SCAN misplaces such a shell.", "With the Fermi level at the valence-band top, the formation energy is 8.21 eV at a charge of −2 and 11.95 eV at −3. By these runs those charges are never stable, and in a larger cell the defect may not keep them.", "No formation energy is given at a charge of +5, +4 or +3, where the spin that lay lowest in PBEsol had some of its charge in a band, so that the one that was kept may be an excited state.", "With the Fermi level less than 0.15 eV above the valence-band top its energy is below zero, so it would form until it had pushed the Fermi level back.", "At a charge of −1, where it isn't stable, the last carriers may be the band's own, which only so small a cell holds near the defect.", "The chemical potentials rest on energies at 0 K in r²SCAN, by our DFT code, of the elements, the host and any competing phases, each relaxed within its symmetry and searched for lower magnetic states in small cells. Those phases were picked from lists of known and predicted crystals by earlier calculations and learned potentials' estimates, so one may have been missed. Unmeasured cells that seem to be only the host with a little of the guest weren't counted.", "Only the nearest neighbours are listed, so longer bonds may be left out."], "on HSE06": ["Our DFT code then relaxed the perfect cell and 14 of the defect's structures in HSE06, on the same lattice. The perfect cell's atoms hardly moved. The valence-band top is the perfect cell's highest level, moved by HSE06's step from its k-point to the true top, and the gap of 2.1 eV is HSE06's by our DFT code.", "At each structure's end our DFT code searched for a lower electronic state, with the net spin free. The atoms were held in that search, so it can miss a state that is lower only once they have moved. At a charge of −3 the state that counts is that search's, with opposed moments and no net spin, and lies 1.22 eV below the state with no net spin from which the search began, which is part of its gain on relaxing.", "At a charge of +1 the defect was also relaxed from the structure and spin that it has in DD-RSH-CAM, which gave no clearly lower state that it holds tightly.", "With r²SCAN, VASP also relaxed the states that are stable or nearly so in a larger supercell, of 128 atoms whose images lie 16.1 Å apart, and corrected them likewise. That changed their energies by −0.04 eV at +2, +0.01 eV at +1 and +0.01 eV at 0. HSE06 wasn't run in that cell, and its energies at those charges are given the same changes. Any other charge takes the change of the nearest one that was repeated.", "As the Fermi level rises through the gap, the defect's charge goes from +2 to +1, then 0. (+2/+1) lies 1.45 eV above the valence-band top and 0.64 eV below the conduction-band bottom. (+1/0) lies 1.95 eV above the valence-band top and 0.14 eV below the conduction-band bottom. No negative state was found to be stable in the gap.", "Counting from the valence-band top, the study from r²SCAN's energies, in the same gap, has (+2/+1) at 1.33 eV; (+1/0) at 1.78 eV.", "At a charge of +2, with five unpaired electrons and 84% of the atoms' spin on one Mn, it has 4 As at 2.52 Å and 6 Al at 2.95 Å. At a charge of +1, with four unpaired electrons and 91% of the atoms' spin on one Mn, it has 4 As at 2.44 to 2.60 Å and 4 Al at 2.59 to 2.96 Å. At a charge of 0, with three unpaired electrons and 82% of the atoms' spin on one Mn, it has 4 As at 2.49 to 2.58 Å and 6 Al at 2.66 to 2.99 Å.", "In HSE06 some of the charge is in a band at a charge of +5, +4 and +3, so those are left out.", "The defect's own relaxation in HSE06 gained 0.00 eV at +2, 0.00 eV at +1, 0.01 eV at 0, 0.02 eV at −1, 0.05 eV at −2 and 1.23 eV at −3.", "At a charge of +1 the defect can capture a hole from the valence-band top, which frees 1.45 eV. The atoms then move, by 3.3 amu^½ Å in mass-weighted distance, and give 0.42 eV to phonons, so the emission peaks at 1.03 eV. Of that relaxation, 0.07 eV is the correction for the cell's size, mostly for the ions' polarisation beyond it. The motion and its forces are only those within the cell. By the forces that set off that motion, the phonons' mean energy is 33 meV, and so the Huang–Rhys factor is 13. That makes the band 0.28 eV wide at half its height in the cold, and 0.37 eV at 300 K. The two states' parabolas cross 0.62 eV up, which is the classical barrier to capture without light. Any error in HSE06's gap passes into these energies. Stiff modes rule the phonons' mean energy, so the Huang–Rhys factor is a lower bound. This isn't the light of a transition within Mn's own d or f shells, which wasn't calculated. This hybrid's light, as it's calculated here, wasn't checked against measurement.", "Where Mn has a partly filled d or f shell, its levels are less sure, since its starting structures and spins come from semilocal functionals, and a hybrid too can misplace such a shell.", "Only the nearest neighbours are listed, so longer bonds may be left out."], "on DD-RSH-CAM": ["Our DFT code then relaxed the perfect cell and 14 of the defect's structures in DD-RSH-CAM, on the same lattice. The perfect cell's atoms hardly moved. The valence-band top is the perfect cell's highest level, moved by DD-RSH-CAM's step from its k-point to the true top, and the gap of 2.2 eV is DD-RSH-CAM's by our DFT code. DD-RSH-CAM's share of exact exchange falls from 100% at short range to 12% at long range, which is the inverse of the crystal's electronic permittivity, and is half way between at 0.4 Å.", "At each structure's end our DFT code searched for a lower electronic state, with the net spin free. The atoms were held in that search, so it can miss a state that is lower only once they have moved. At a charge of −2 it found a state 0.16 eV lower, with a net moment of 3.0 μB, which isn't counted, since a carrier is in a band or a wide orbital there, which gains too much by exchange with itself in so small a cell. At a charge of −3 it found a state 3.38 eV lower, with a net moment of 4.0 μB, which isn't counted, since a carrier is in a band or a wide orbital there, which gains too much by exchange with itself in so small a cell.", "At a charge of +1 the defect was also relaxed from the structure and spin that it has in HSE06, which gave no clearly lower state that it holds tightly.", "With r²SCAN, VASP also relaxed the states that are stable or nearly so in a larger supercell, of 128 atoms whose images lie 16.1 Å apart, and corrected them likewise. That changed their energies by −0.04 eV at +2, +0.01 eV at +1 and +0.01 eV at 0. DD-RSH-CAM wasn't run in that cell, and its energies at those charges are given the same changes. Any other charge takes the change of the nearest one that was repeated.", "Its levels in DD-RSH-CAM aren't settled, since at a charge of 0 a carrier has a wide orbital, which in so small a cell gains up to 0.2 eV too much by exchange with itself.", "Counting from the valence-band top, the study from r²SCAN's energies, in HSE06's gap of 2.1 eV, has (+2/+1) at 1.33 eV; (+1/0) at 1.78 eV. That puts (+2/+1) 0.76 eV and (+1/0) 0.31 eV below HSE06's conduction-band bottom.", "These further numbers aren't settled. By DD-RSH-CAM's own states, at +5, +4, +3, +2, +1, 0, −1, −2 and −3, (+2/+1) lies 0.41 eV below the conduction-band bottom, and (+1/0) lies 0.11 eV below the conduction-band bottom. The energy of so spread an electron depends on the cell. At its one k-point, the perfect crystal's lowest empty level lies 0.56 eV above the conduction-band bottom, and the electron gains up to 0.21 eV by exchange with itself."]}, "run_times": ["HSE06 single point, with a search for lower states, in our DFT code (54 atoms): 12 s on one H200.", "HSE06 relaxation, with a search for lower states, in our DFT code (54 atoms): 13 s on one H200.", "HSE06 band edges of the host in our DFT code (2 atoms): 5 s on 16 vCPUs (AMD EPYC).", "HSE06 relaxation, with a search for lower states, in our DFT code, 15 runs (55 atoms): 296 to 2,217 s each on 8 vCPUs (AMD EPYC, Intel Xeon).", "DD-RSH-CAM single point, with a search for lower states, in our DFT code (54 atoms): 23 s on one H200.", "DD-RSH-CAM relaxation, with a search for lower states, in our DFT code (54 atoms): 17 s on one H200.", "DD-RSH-CAM band edges of the host in our DFT code (2 atoms): 7 s on 16 vCPUs (AMD EPYC).", "DD-RSH-CAM relaxation, with a search for lower states, in our DFT code, 14 runs (55 atoms): 537 to 3,740 s each on 8 vCPUs (AMD EPYC, Intel Xeon).", "HSE06 single point, with a search for lower states, in our DFT code (55 atoms): 170 s on 8 vCPUs (AMD EPYC).", "HSE06 single point of a reference in our DFT code (29 atoms): 716 s on 8 vCPUs (AMD EPYC).", "r²SCAN single point, with a search for lower states, in our DFT code, 4 runs (54 to 55 atoms): 71 to 164 s each on 8 vCPUs (AMD EPYC, Intel Xeon).", "r²SCAN single point of a reference in our DFT code (29 atoms): 75 s on 8 vCPUs (AMD EPYC)."]}